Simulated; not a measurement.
{"series": "A free film of a compound in the phase polar orthorhombic (Pca2₁) with (101) faces, 8 layers of cations thick, at -1.5% biaxial strain, bare", "what_changes": "the compound", "about": "These values are gathered from the members' own records, and the series may have further members that aren't given here. A pair of members is compared in the methods that have both. The methods disagree on it if two put it in opposite orders, each by more than any stated margin, and it's otherwise too close to tell if one is within that margin. Signs are counted likewise. A percentage is null where the mean size is within the margin. Agreement between methods doesn't show that they're right.", "quantities": [{"quantity": "the film's energy over the compound's usual crystal, in meV per cation", "methods_and_checks": ["Single points, in VASP unless another code is named, on r²SCAN+rVV10 structures that the learned potential PET-MAD searched, at 0 K with static nuclei. One-shot HSE06 is HSE06's energy and levels on r²SCAN+rVV10's orbitals, without self-consistency. r²SCAN+rVV10's bare surface energies, as means over Wulff shapes, against 17 measured on oxides, nearly all by calorimetry on powders: 28% off on average (our mark is 25%), and 7 are too large in size; the changes between them are 79% off (mark 50%), and 37 of 49 go the right way. This missed our marks. The measurements disagree too: monoclinic ZrO2 has 3.45 J/m² by its heat of solution (Radha et al., 2009), and 1.93 by that of adsorbing water (Drazin and Castro, 2015). r²SCAN+rVV10's shifts of the outer atoms, against 18 from diffraction on TiO2, Al2O3, MgO and ZnO: 64% off on average (our mark is 40%), and 12 are too large in size; 16 of 18 have the right sign. This missed our marks. A search with twice the effort, from another seed, found a lower form, by over 0.02 J/m², in 0 of 40 bare films that keep their phase. The largest gain was 0.00 J/m², or 0% of their mean surface energy. The records give the forms so found, but a film with no such start may have missed as much."], "members": [{"member": "HfO2", "note": "A film that we count as having left this phase is 0.10 J/m² lower in r²SCAN+rVV10. Its faces have over 11 μC/cm² of uncancelled charge. Any faces with which it leaves its phase are passed over, so its faces needn't be those that it has at other thicknesses.", "r²SCAN+rVV10": 731.6, "r²SCAN": 677.1, "PBEsol": 634.1, "LDA": 679.2, "one-shot HSE06": 639.1, "HSE06": 637.3}, {"member": "ZrO2", "note": "A film that we count as having left this phase is 0.17 J/m² lower in r²SCAN+rVV10. Its faces have over 11 μC/cm² of uncancelled charge. Any faces with which it leaves its phase are passed over, so its faces needn't be those that it has at other thicknesses.", "r²SCAN+rVV10": 663.4, "r²SCAN": 613.7, "PBEsol": 574.4, "LDA": 617.5, "one-shot HSE06": 587.6, "HSE06": 587.3}, {"member": "Hf0.5Zr0.5O2", "note": "A film that we count as having left this phase is 0.16 J/m² lower in r²SCAN+rVV10. Its faces have over 11 μC/cm² of uncancelled charge. Any faces with which it leaves its phase are passed over, so its faces needn't be those that it has at other thicknesses.", "r²SCAN+rVV10": 688.3, "r²SCAN": 635.4, "PBEsol": 597.1, "LDA": 642.6, "one-shot HSE06": 603.9, "HSE06": 602.6}], "agreement": {"margin": 3.0, "all methods": {"on_each_member's_sign": {"agree": 3, "disagree": 0}, "on_each_pair's_order": {"agree": 3, "disagree": 0}}, "r²SCAN against r²SCAN+rVV10": {"on_each_member's_sign": {"agree": 3, "disagree": 0}, "on_each_pair's_order": {"agree": 3, "disagree": 0}, "mean_difference": -52.4, "mean_absolute_difference_as_percent_of_the_mean_size": 7.5, "mean_absolute_difference_in_changes_between_members_as_percent_of_their_mean_size": 7.0}, "PBEsol against r²SCAN+rVV10": {"on_each_member's_sign": {"agree": 3, "disagree": 0}, "on_each_pair's_order": {"agree": 3, "disagree": 0}, "mean_difference": -92.6, "mean_absolute_difference_as_percent_of_the_mean_size": 13.3, "mean_absolute_difference_in_changes_between_members_as_percent_of_their_mean_size": 12.5}, "LDA against r²SCAN+rVV10": {"on_each_member's_sign": {"agree": 3, "disagree": 0}, "on_each_pair's_order": {"agree": 3, "disagree": 0}, "mean_difference": -48.0, "mean_absolute_difference_as_percent_of_the_mean_size": 6.9, "mean_absolute_difference_in_changes_between_members_as_percent_of_their_mean_size": 9.8}, "one-shot HSE06 against r²SCAN+rVV10": {"on_each_member's_sign": {"agree": 3, "disagree": 0}, "on_each_pair's_order": {"agree": 3, "disagree": 0}, "mean_difference": -84.2, "mean_absolute_difference_as_percent_of_the_mean_size": 12.1, "mean_absolute_difference_in_changes_between_members_as_percent_of_their_mean_size": 24.5}, "HSE06 against r²SCAN+rVV10": {"on_each_member's_sign": {"agree": 3, "disagree": 0}, "on_each_pair's_order": {"agree": 3, "disagree": 0}, "mean_difference": -85.4, "mean_absolute_difference_as_percent_of_the_mean_size": 12.3, "mean_absolute_difference_in_changes_between_members_as_percent_of_their_mean_size": 26.7}}}, {"quantity": "the film's gap, in eV", "methods_and_checks": ["Single points, in VASP unless another code is named, on r²SCAN+rVV10 structures that the learned potential PET-MAD searched, at 0 K with static nuclei. One-shot HSE06 is HSE06's energy and levels on r²SCAN+rVV10's orbitals, without self-consistency. The crystals' ionisation energies in HSE06, one-shot or self-consistent, against 9 from photoemission on oxides and GaN: 7% off on average (our mark is 10%), and 3 are too large in size; the changes between them are 71% off (mark 50%), and 24 of 27 go the right way. This missed our marks. A search with twice the effort, from another seed, found a lower form, by over 0.02 J/m², in 0 of 40 bare films that keep their phase. The largest gain was 0.00 J/m², or 0% of their mean surface energy. The records give the forms so found, but a film with no such start may have missed as much. One-shot gaps are wider than self-consistent ones by 10% in TiO2, 32% in CeO2, and within 5% of them in our other compounds that had both."], "members": [{"member": "HfO2", "note": "A film that we count as having left this phase is 0.10 J/m² lower in r²SCAN+rVV10. Its faces have over 11 μC/cm² of uncancelled charge. Any faces with which it leaves its phase are passed over, so its faces needn't be those that it has at other thicknesses.", "r²SCAN+rVV10": 2.3, "one-shot HSE06": 3.31, "HSE06": 3.07}, {"member": "ZrO2", "note": "A film that we count as having left this phase is 0.17 J/m² lower in r²SCAN+rVV10. Its faces have over 11 μC/cm² of uncancelled charge. Any faces with which it leaves its phase are passed over, so its faces needn't be those that it has at other thicknesses.", "r²SCAN+rVV10": 2.62, "one-shot HSE06": 3.8, "HSE06": 3.61}, {"member": "Hf0.5Zr0.5O2", "note": "A film that we count as having left this phase is 0.16 J/m² lower in r²SCAN+rVV10. Its faces have over 11 μC/cm² of uncancelled charge. Any faces with which it leaves its phase are passed over, so its faces needn't be those that it has at other thicknesses.", "r²SCAN+rVV10": 2.55, "one-shot HSE06": 3.66, "HSE06": 3.39}], "agreement": {"margin": 0.05, "all methods": {"on_each_member's_sign": {"agree": 3, "disagree": 0}, "on_each_pair's_order": {"agree": 3, "disagree": 0}}, "one-shot HSE06 against r²SCAN+rVV10": {"on_each_member's_sign": {"agree": 3, "disagree": 0}, "on_each_pair's_order": {"agree": 3, "disagree": 0}, "mean_difference": 1.1, "mean_absolute_difference_as_percent_of_the_mean_size": 44.2, "mean_absolute_difference_in_changes_between_members_as_percent_of_their_mean_size": 53.1}, "HSE06 against r²SCAN+rVV10": {"on_each_member's_sign": {"agree": 3, "disagree": 0}, "on_each_pair's_order": {"agree": 3, "disagree": 0}, "mean_difference": 0.867, "mean_absolute_difference_as_percent_of_the_mean_size": 34.8, "mean_absolute_difference_in_changes_between_members_as_percent_of_their_mean_size": 68.7}}}, {"quantity": "the vacuum's level beside the polarisation's negative face, over that beside its positive one, in eV", "methods_and_checks": ["Single points, in VASP unless another code is named, on r²SCAN+rVV10 structures that the learned potential PET-MAD searched, at 0 K with static nuclei. One-shot HSE06 is HSE06's energy and levels on r²SCAN+rVV10's orbitals, without self-consistency. It hasn't been checked against measurements. A search with twice the effort, from another seed, found a lower form, by over 0.02 J/m², in 0 of 40 bare films that keep their phase. The largest gain was 0.00 J/m², or 0% of their mean surface energy. The records give the forms so found, but a film with no such start may have missed as much."], "members": [{"member": "HfO2", "note": "A film that we count as having left this phase is 0.10 J/m² lower in r²SCAN+rVV10. Its faces have over 11 μC/cm² of uncancelled charge. Any faces with which it leaves its phase are passed over, so its faces needn't be those that it has at other thicknesses.", "r²SCAN+rVV10": 2.87, "r²SCAN": 2.88, "PBEsol": 2.62, "LDA": 2.61}, {"member": "ZrO2", "note": "A film that we count as having left this phase is 0.17 J/m² lower in r²SCAN+rVV10. Its faces have over 11 μC/cm² of uncancelled charge. Any faces with which it leaves its phase are passed over, so its faces needn't be those that it has at other thicknesses.", "r²SCAN+rVV10": 2.02, "r²SCAN": 2.02, "PBEsol": 1.85, "LDA": 1.86}, {"member": "Hf0.5Zr0.5O2", "note": "A film that we count as having left this phase is 0.16 J/m² lower in r²SCAN+rVV10. Its faces have over 11 μC/cm² of uncancelled charge. Any faces with which it leaves its phase are passed over, so its faces needn't be those that it has at other thicknesses.", "r²SCAN+rVV10": 2.58, "r²SCAN": 2.58, "PBEsol": 2.35, "LDA": 2.36}], "agreement": {"margin": 0.05, "all methods": {"on_each_member's_sign": {"agree": 3, "disagree": 0}, "on_each_pair's_order": {"agree": 3, "disagree": 0}}, "r²SCAN against r²SCAN+rVV10": {"on_each_member's_sign": {"agree": 3, "disagree": 0}, "on_each_pair's_order": {"agree": 3, "disagree": 0}, "mean_difference": 0.00333, "mean_absolute_difference_as_percent_of_the_mean_size": 0.1, "mean_absolute_difference_in_changes_between_members_as_percent_of_their_mean_size": 1.2}, "PBEsol against r²SCAN+rVV10": {"on_each_member's_sign": {"agree": 3, "disagree": 0}, "on_each_pair's_order": {"agree": 3, "disagree": 0}, "mean_difference": -0.217, "mean_absolute_difference_as_percent_of_the_mean_size": 8.7, "mean_absolute_difference_in_changes_between_members_as_percent_of_their_mean_size": 9.4}, "LDA against r²SCAN+rVV10": {"on_each_member's_sign": {"agree": 3, "disagree": 0}, "on_each_pair's_order": {"agree": 3, "disagree": 0}, "mean_difference": -0.213, "mean_absolute_difference_as_percent_of_the_mean_size": 8.6, "mean_absolute_difference_in_changes_between_members_as_percent_of_their_mean_size": 11.8}}}, {"quantity": "the polar shift in the film's middle, as a percentage of the crystal's", "methods_and_checks": ["Single points, in VASP unless another code is named, on r²SCAN+rVV10 structures that the learned potential PET-MAD searched, at 0 K with static nuclei. One-shot HSE06 is HSE06's energy and levels on r²SCAN+rVV10's orbitals, without self-consistency. It hasn't been checked against measurements. A search with twice the effort, from another seed, found a lower form, by over 0.02 J/m², in 0 of 40 bare films that keep their phase. The largest gain was 0.00 J/m², or 0% of their mean surface energy. The records give the forms so found, but a film with no such start may have missed as much."], "members": [{"member": "HfO2", "note": "A film that we count as having left this phase is 0.10 J/m² lower in r²SCAN+rVV10. Its faces have over 11 μC/cm² of uncancelled charge. Any faces with which it leaves its phase are passed over, so its faces needn't be those that it has at other thicknesses.", "r²SCAN+rVV10": 63.0}, {"member": "ZrO2", "note": "A film that we count as having left this phase is 0.17 J/m² lower in r²SCAN+rVV10. Its faces have over 11 μC/cm² of uncancelled charge. Any faces with which it leaves its phase are passed over, so its faces needn't be those that it has at other thicknesses.", "r²SCAN+rVV10": 51.0}, {"member": "Hf0.5Zr0.5O2", "note": "A film that we count as having left this phase is 0.16 J/m² lower in r²SCAN+rVV10. Its faces have over 11 μC/cm² of uncancelled charge. Any faces with which it leaves its phase are passed over, so its faces needn't be those that it has at other thicknesses.", "r²SCAN+rVV10": 65.0}]}]}